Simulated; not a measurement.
{"formula": "Ag2Sc2USe6", "space_group": "C2/m", "property": "magnetic ground state among collinear orders", "method": {"name": "r²SCAN+rVV10", "program": "dft", "known_error": "On compounds of Ce, Yb and the actinides in our tests, it told rightly whether a magnet has a net moment or is an antiferromagnet in 29 of 41, and gave moments to 30 of 43 that have no magnetic order. Its competing phases and elements may have used any of our builds. Put on one zero, their energies agreed within 0.13 meV per atom in nine of ten, but about one magnetic run in fifty ended in another state."}, "notes": ["The moments are spins alone, and a site's is that within a sphere whose radius is about 0.4 of its atom's shortest bond.", "The values with spin–orbit coupling rest on a further run, with no atom moved and the spins started along c. All the others leave it out. A small change in an actinide's spin doesn't show that the coupling matters little.", "A partly filled 5f shell has several states in r²SCAN, and a calculation can end in one that is up to 0.1 eV per atom above the lowest, with another gap and another ranking of the magnetic orders.", "The moments on uranium are the spins alone, without the orbital moment, which opposes the spin and is usually as large or larger. The real moments on uranium, and their order, may be quite different, or they may vanish.", "r²SCAN puts the filled 5f levels of uranium too high and the empty ones too low, so the real gap may be much wider than r²SCAN's."], "caution": "Some of these results are doubtful; see the notes after them.", "structure": {"cell": {"a": 6.892, "b": 11.983, "c": 6.661, "beta": 102.22}, "sites": [["Ag", "4g", 0, 0.1221, 0], ["Sc", "4h", 0, 0.3335, 0.5], ["U", "2c", 0, 0, 0.5], ["Se", "4i", 0.302, 0, 0.2665], ["Se", "8j", 0.222, 0.1744, 0.7324]], "relaxed_in": "r²SCAN+rVV10", "starting_structure": "a calculated one from the Alexandria database"}, "values": {"magnetic_order": "antiferromagnetic", "kind_of_order_is_decided_in_this_method": true, "net_moment_μB_per_formula_unit": 0.0, "site_moments_μB": {"U": [2.0, -2.0]}, "with_spin_orbit": {"sizes_of_spin_moments_μB": {"U": 1.86}}, "without_it_on_the_same_k_points": {"sizes_of_spin_moments_μB": {"U": 2.0}}, "list_of_orders": [{"order": "the ground state's order (spins opposed in all of the U–U pairs at 6.64 Å and 2/3 at 6.91 Å)", "energy_meV_per_magnetic_atom": -1.2}, {"order": "spins opposed in none of the U–U pairs at 6.64 Å and 2/3 at 6.91 Å", "energy_meV_per_magnetic_atom": -0.9}, {"order": "spins opposed in all of the U–U pairs at 6.64 Å and none at 6.91 Å", "energy_meV_per_magnetic_atom": -0.6}, {"order": "parallel spins", "energy_meV_per_magnetic_atom": 0}]}, "ground_state": {"method": "r²SCAN+rVV10", "program": "dft", "energy_above_hull_meV_per_atom": 33}, "notes_on_the_results": {"notes": ["By their coarse meshes of k-points, the list's energies can be several meV off.", "Spins are opposed in all of the U–U pairs at 6.66 Å and in all at 6.89 Å. The spins form alternating (1 1 −1) layers, 4.8 Å apart. With its spins parallel, the net moment is 2.00 μB per formula unit, which counts the spin outside the spheres too.", "This is the lowest state found from seven collinear starts. The list's distances and energies, per U, are from rougher runs with fewer k-points, on the structure relaxed from parallel spins. With the two compared states relaxed and with the full k-points, this state lies 1.1 meV per U below parallel spins. The list leaves out the state without moments, which lies at +1056."]}}